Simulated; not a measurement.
{"formula": "Sr2ZnBi2", "space_group": "Ibam", "property": "electric field gradients and quadrupole couplings", "method": {"name": "r²SCAN+rVV10", "program": "dft", "known_error": "In our tests on 74 crystals, 83 quadrupole couplings of various elements lay typically 10% from the measured ones, and within 25% four times in five, though small ones can be far off."}, "notes": ["The gradients are for atoms at rest. Vzz is the tensor's principal value of largest size. A coupling is the size of eQVzz/h, for the isotope's tabulated quadrupole moment Q (Stone, IAEA, INDC(NDS)-0833, 2021, and for Bi arXiv:2503.19488). The gradients are calculated with harder PAW data than usual, which can change the gradients at elements other than Bi by about a tenth.", "Spin–orbit coupling is left out, which can move the gradients at and beside Bi. In our tests it moved some heavy elements' by next to nothing, and Bi's in Bi₂Se₃ by over half."], "caution": "Some of these results are doubtful; see the notes after them.", "values": {"sites": {"Sr": {"Vzz_1e21_V_per_m2": -1.5, "asymmetry": 0.86, "isotope": "87Sr", "quadrupole_coupling_size_MHz": 11.0, "highest_NQR_line_MHz": 1.73}, "Zn": {"Vzz_1e21_V_per_m2": 1.08, "asymmetry": 0.16, "isotope": "67Zn", "quadrupole_coupling_size_MHz": 3.19, "highest_NQR_line_MHz": 0.953}, "Bi": {"Vzz_1e21_V_per_m2": -34.4, "asymmetry": 0.27, "Vzz_axis": "at 89° to its shortest bond (to Zn)", "isotope": "209Bi", "quadrupole_coupling_size_MHz": 351, "highest_NQR_line_MHz": 58.1}}}, "structure": {"cell": {"a": 7, "b": 13.772, "c": 6.87}, "sites": [["Sr", "8j", 0.2066, 0.3654, 0], ["Zn", "4a", 0, 0, 0.25], ["Bi", "8j", 0.2179, 0.1184, 0]], "relaxed_in": "r²SCAN+rVV10", "starting_structure": "a guess, made by putting other elements into another crystal's structure, and relaxing or resizing it with learned potentials"}, "ground_state": {"method": "r²SCAN+rVV10", "program": "dft", "energy_above_hull_meV_per_atom": 0, "magnetic_order": "none"}, "notes_on_the_results": {"notes": ["By Löwdin's projections, Bi's p orbital along the axis of Vzz holds 1.45 electrons, and the two across it 1.34 each on average. These counts move charge from anions to cations, so they compare only between sites with like neighbours, and to about 0.03 electron. In our tests an imbalance of under 0.2 electron followed the gradient poorly.", "At Sr and Zn, a coarser mesh of k-points may change the gradient by up to a quarter, or by 0.04 × 10²¹ V/m² where it is small.", "Where the asymmetry is near 1, Vzz's sign and axis say little.", "The remaining notes are on the crystal's structure and ground state.", "The ground state's bands, in r²SCAN+rVV10, touch or overlap only slightly, and that functional can close a real gap.", "Spin–orbit coupling takes the ground state's density of states at the Fermi level from 0.03 to 0.10 per eV per atom."]}, "run_times": {"this_property": ["r²SCAN+rVV10 single point with electric field gradients, 2 runs (10 atoms, 800 eV cutoff): 50 s (600 k-points) and 64 s (1,152 k-points) on 16 vCPUs (AMD EPYC).", "r²SCAN+rVV10 single point (10 atoms, 245 k-points): 17 s on 16 vCPUs (AMD EPYC).", "Together these used 35 vCPU-minutes."]}}